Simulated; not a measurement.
{"series": "The hops that limit the travel of guests with a vacancy of Si in fluorite-type NiSi2", "what_changes": "the guest", "about": "These values are gathered from the members' own records, and the series may have further members that aren't given here. A pair of members is compared in the methods that have both. The methods disagree on it if two put it in opposite orders, each by more than any stated margin, and it's otherwise too close to tell if one is within that margin. Signs are counted likewise. A percentage is null where the mean size is within the margin. Agreement between methods doesn't show that they're right.", "quantities": [{"quantity": "the migration volume, in Å³", "methods_and_checks": ["Plane-wave PAW DFT, from supercells' stresses, with each method on its own lattice. This kind missed its check against measurements. The main methods missed five measured migration volumes, all small and four of them in metals, by 93% of their mean size on average, and one in its sign. PBEsol came within 15% on average of ten activation volumes of diffusion in Cu, Ag, Au and Al, but those are mostly the vacancy's formation. Five interstitials' anisotropies at rest in bcc metals came within 4% on average, though four were measured only as one range. No compound or saddle's anisotropy was checked. The k-mesh suits the barrier and the migration volume, in which its error mostly cancels, but is coarse for each state's own relaxation volume and dipole. "], "members": [{"member": "As on a site of Si paired with a vacancy of Si", "note": "The atom that moves most is Si.", "PBEsol": 2.5, "r²SCAN": 3.1, "RPBE": 2.6}, {"member": "B on a site of Si paired with a vacancy of Si", "note": "The atom that moves most is B."}, {"member": "Ge on a site of Si paired with a vacancy of Si", "note": "The atom that moves most is Si.", "PBEsol": 2.4, "r²SCAN": 3.0, "RPBE": 2.5}, {"member": "P on a site of Si paired with a vacancy of Si", "note": "The atom that moves most is Si.", "PBEsol": 2.4, "r²SCAN": 3.0, "RPBE": 2.5}]}]}